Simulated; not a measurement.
{"formula": "C12H12Br3N2Sb", "space_group": "P-1", "property": "orbital make-up of the electronic states", "method": {"name": "r²SCAN+rVV10, with Löwdin's projections of the states", "program": "our DFT code", "known_error": "In our tests on 61 crystals, our DFT code and VASP agreed within 0.05 eV on a centre and 1 point on a share nine times in ten, but another choice of orbitals often changes a share by 10 to 60% of itself, and typically moves a centre by 0.1 eV, or by 0.3 for an early metal's d and 0.7 for a metal's p."}, "notes": ["Our DFT code projects the states on free atoms' orbitals, made orthogonal by Löwdin's method, and our own script averages over energy, so counts and shares are approximate.", "A shell's centre is the mean energy of the middle 80% of its filled states, over all its element's atoms, and its marks are the means around their 10% and 90% points. Its count includes its share of the bonds, so a formally empty shell has one too.", "Energies are from the valence-band top, and states are counted down to −12 eV, or −17 for Sb 5s. A shell may have gaps between its marks, so its centre is a mean and needn't be a level. Weight in a distant band can pull a mark far out, and the centre too.", "The shares of the highest filled and the lowest empty state are means over any states that are degenerate with them. Those within 0.3 eV can differ, since a flatter band nearby can outweigh that state.", "The rest of the states lies in shells that aren't named, such as most elements' outer s, or in no orbital, as between the atoms.", "These states are calculated without spin–orbit coupling, which would split Br 4p and Sb 5p.", "The remaining notes are on the crystal's structure and ground state.", "The gap in r²SCAN+rVV10 is typically 20 to 30% too narrow, by our tests."], "caution": "Some of these results are doubtful; see the notes after them.", "structure": {"cell": {"a": 8.821, "b": 9.443, "c": 10.372, "alpha": 68.94, "beta": 70.04, "gamma": 79.62}, "sites": [["N", "2i", 0.1111, 0.1257, 0.2132], ["N", "2i", 0.2481, 0.243, 0.7341], ["H", "2i", 0.0328, 0.6894, 0.8691], ["H", "2i", 0.1014, 0.4294, 0.6594], ["H", "2i", 0.149, 0.5018, 0.1026], ["H", "2i", 0.2652, 0.9538, 0.2973], ["H", "2i", 0.2889, 0.6183, 0.6212], ["H", "2i", 0.2915, 0.491, 0.3693], ["H", "2i", 0.4062, 0.0694, 0.8105], ["H", "2i", 0.4134, 0.5498, 0.1039], ["H", "2i", 0.392, 0.7562, 0.2226], ["H", "2i", 0.4351, 0.3349, 0.3998], ["H", "2i", 0.4603, 0.1287, 0.2729], ["H", "2i", 0.4412, 0.6055, 0.8678], ["C", "2i", 0.0785, 0.2759, 0.1601], ["C", "2i", 0.18, 0.3809, 0.1444], ["C", "2i", 0.2148, 0.3932, 0.6847], ["C", "2i", 0.2463, 0.0758, 0.2515], ["C", "2i", 0.3213, 0.33, 0.1845], ["C", "2i", 0.3203, 0.4976, 0.663], ["C", "2i", 0.3536, 0.1737, 0.2382], ["C", "2i", 0.3865, 0.1919, 0.7673], ["C", "2i", 0.4149, 0.4475, 0.3253], ["C", "2i", 0.4342, 0.436, 0.1758], ["C", "2i", 0.4669, 0.4459, 0.693], ["C", "2i", 0.4977, 0.2891, 0.7485], ["Sb", "2i", 0.0655, 0.051, 0.7736], ["Br", "2i", 0.0252, 0.7514, 0.4424], ["Br", "2i", 0.203, 0.8176, 0.021], ["Br", "2i", 0.2965, 0.9269, 0.6016]], "relaxed_in": "r²SCAN+rVV10", "starting_structure": "a measured one from the Crystallography Open Database"}, "values": {"filled_shells": {"N 2p": {"electrons_per_atom": 3.5, "centre_eV": -5.25, "lower_mark_eV": -10.6, "upper_mark_eV": -1.9}, "H 1s": {"electrons_per_atom": 0.7, "centre_eV": -6.06, "lower_mark_eV": -10.2, "upper_mark_eV": -3.3}, "C 2p": {"electrons_per_atom": 2.8, "centre_eV": -5.32, "lower_mark_eV": -9.6, "upper_mark_eV": -2.0}, "Sb 5s": {"electrons_per_atom": 1.9, "centre_eV": -7.39, "lower_mark_eV": -11.4, "upper_mark_eV": -0.2}, "Sb 5p": {"electrons_per_atom": 1.8, "centre_eV": -3.62, "lower_mark_eV": -5.6, "upper_mark_eV": -2.5}, "Br 4p": {"electrons_per_atom": 5.4, "centre_eV": -1.85, "lower_mark_eV": -3.7, "upper_mark_eV": -0.9}}, "shares_within_0.3_eV_of_the_valence_band_top_percent": {"Br 4p": 60, "Sb 5s": 18, "N 2p": 10, "C 2p": 4, "Sb 5p": 2, "H 1s": 1, "the rest": 4}, "shares_within_0.3_eV_of_the_conduction_band_bottom_percent": {"C 2p": 61, "N 2p": 19, "Sb 5p": 7, "Br 4p": 5, "H 1s": 2, "the rest": 6}, "shares_of_the_highest_filled_state_percent": {"Br 4p": 58, "Sb 5s": 18, "N 2p": 11, "C 2p": 5, "Sb 5p": 2, "H 1s": 1, "the rest": 4}, "shares_of_the_lowest_empty_state_percent": {"C 2p": 54, "N 2p": 16, "Sb 5p": 12, "Br 4p": 9, "H 1s": 3, "Sb 5s": 1, "the rest": 5}}, "ground_state": {"method": "r²SCAN+rVV10", "program": "our DFT code", "energy_above_hull_meV_per_atom": 186, "magnetic_order": "none"}, "notes_on_the_results": {"notes": ["What a shell has below the lowest energy that is counted, as in the 2s bands of N, O and F, is left out, so its count can be short. That limit may run through a band here, so the marks and centres of N 2p and H 1s may depend on it."]}, "run_times": {"this_property": ["Our DFT code, r²SCAN+rVV10 single point with density of states (60 atoms, 3×3×3 k-mesh, 294-point k-mesh for the density of states): 4.0 min on 16 vCPUs (AMD EPYC)."]}}